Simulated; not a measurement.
{"formula": "Mg4Ag3Al", "space_group": "P4/mmm", "property": "relaxed structure and formation energy", "method": {"name": "r²SCAN", "program": "dft", "known_error": "On alloys and other crystals with few anions or none in our tests, it missed measured formation enthalpies by 0.05 eV per atom and volumes by 1.5% on average. Its competing phases and elements may have used any of our builds. Put on one zero, their energies agreed within 0.13 meV per atom in nine of ten, but about one magnetic run in fifty ended in another state."}, "notes": ["A learned potential took the relaxation's first steps, and DFT finished it. No distortion of lower symmetry was looked for, except any that an order of spins or orbitals brings, so the crystal may be unstable against one.", "The hull is built from a list of measured and predicted phases of these elements, in the same method. Most of those were relaxed by a learned potential and then loosely by DFT, which in a few left the potential's cell as it was.", "In our tests the cohesive energies of 22 transition metals missed by 0.4 eV per atom on average, and a compound carries its elements' errors in proportion.", "The states at the Fermi level are averaged over about 0.1 eV.", "A label such as Mg1 counts that element's sites, in the structure's order.", "The formation energy is relative to hcp Mg, fcc Ag and fcc Al.", "Our list of phases has no other structure of this formula, so none was compared."], "structure": {"cell": {"a": 3.335, "c": 13.14}, "sites": [["Mg", "2g", 0, 0, 0.1238], ["Mg", "2g", 0, 0, 0.3678], ["Ag", "1c", 0.5, 0.5, 0], ["Ag", "2h", 0.5, 0.5, 0.2488], ["Al", "1d", 0.5, 0.5, 0.5]], "relaxed_in": "r²SCAN", "before_relaxation": {"source": "a calculated one from the Alexandria database", "space_group": "P4/mmm", "cell": {"a": 3.385, "c": 13.049}, "sites": [["Mg", "2g", 0, 0, 0.1246], ["Mg", "2g", 0, 0, 0.3714], ["Ag", "1c", 0.5, 0.5, 0], ["Ag", "2h", 0.5, 0.5, 0.2508], ["Al", "1d", 0.5, 0.5, 0.5]]}}, "values": {"formation_energy_eV_per_atom": -0.142, "energy_above_hull_meV_per_atom": 42, "cohesive_energy_eV_per_atom": 2.52, "band_gap_eV": 0.0, "states_at_fermi_level_per_eV_per_atom": 0.28, "unenhanced_sommerfeld_coefficient_mJ_per_K2_per_mol_of_atoms": 0.66, "density_g_per_cm3": 5.09, "volume_Å3_per_atom": 18.27, "magnetic_order": "none", "dimensions_of_bonding": 3, "is_polar": false, "nearest_neighbours_Å": {"Mg–Ag": 2.83, "Mg–Al": 2.93}, "neighbours": {"Mg1": "8 Ag at 2.87 Å and 6 Mg (1 at 3.21, 1 at 3.25 and 4 at 3.34 Å)", "Mg2": "4 Ag at 2.83 Å, 4 Al at 2.93 Å and 5 Mg (1 at 3.21 and 4 at 3.34 Å)", "Ag1": "8 Mg at 2.87 Å and 6 Ag (2 at 3.27 and 4 at 3.34 Å)", "Ag2": "8 Mg (4 at 2.83 and 4 at 2.87 Å), 5 Ag (1 at 3.27 and 4 at 3.34 Å) and 1 Al at 3.30 Å", "Al": "8 Mg at 2.93 Å and 2 Ag at 3.30 Å"}, "shortest_distances_of_other_pairs_Å": {"Al–Al": 3.34}, "lowest_mixture_of_other_formulas": [{"formula": "Mg3Ag2Al", "space_group": "Fd-3m", "share_of_atoms": 0.75, "formation_energy_eV_per_atom": -0.174, "structure_is_by_analogy": true}, {"formula": "MgAg", "space_group": "Pm-3m", "share_of_atoms": 0.25, "formation_energy_eV_per_atom": -0.211, "structure_is_from": "the Materials Project"}], "energy_above_that_mixture_meV_per_atom": 42}, "notes_on_the_results": {"notes": ["The relaxed crystal is itself among the listed phases, one from Alexandria.", "No lower state came from starting with parallel spins."]}, "run_times": {"relaxation_and_ground_state": ["The learned potential PET-MAD, first guess at the structure, which DFT may not use (8 atoms): 9 s on 4 vCPUs (AMD EPYC).", "r²SCAN single point, 5 runs (8 atoms): from 8 s (256 k-points, light settings) to 13 s (676 k-points) on 4 vCPUs (AMD EPYC), summing to 56 s.", "r²SCAN relaxation (8 atoms, 256 k-points, 5 steps): 18 s on 4 vCPUs (AMD EPYC).", "r²SCAN single point with band energies (8 atoms, 288 k-points, bands at 169 k-points): 21 s on 4 vCPUs (AMD EPYC).", "Together these used 6.9 vCPU-minutes."]}}